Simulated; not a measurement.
{"formula": "BaSi2O5", "space_group": "Pnma", "property": "Bader charges", "method": {"name": "r²SCAN, with Bader's analysis of the density", "program": "our DFT code", "known_error": "In our tests on over 100 crystals, our DFT code's and VASP's mean charges of an element differed by 0.01 e in the median, and by about 0.3 e at most, in perchlorates, where our DFT code's match a calculation with all the electrons."}, "notes": ["Sites are numbered by element in the order of the structure's list, and are given only where an element's atoms differ by 0.05 e or more.", "A Bader charge is not an oxidation state: in a salt it's usually smaller, and in an alloy it also counts how the atoms share the space.", "Our own script averages the atoms' charges, and gives any maximum of the density on a bond between two like atoms of a non-metal or metalloid to those atoms.", "The remaining notes are on the crystal's structure and ground state.", "The gap in r²SCAN is typically 20 to 30% too narrow, by our tests."], "structure": {"cell": {"a": 13.557, "b": 7.7, "c": 4.633}, "sites": [["Ba", "4c", 0.0437, 0.25, 0.2152], ["Si", "8d", 0.1834, 0.5481, 0.6378], ["O", "4c", 0.3384, 0.25, 0.0448], ["O", "8d", 0.0865, 0.0375, 0.7619], ["O", "8d", 0.219, 0.0541, 0.3459]], "relaxed_in": "r²SCAN", "starting_structure": "a measured one from the Crystallography Open Database"}, "values": {"mean_charges_e": {"Ba": 1.69, "Si": 3.33, "O": -1.67}, "charges_of_unlike_sites_e": {"O1": -1.7, "O2": -1.62, "O3": -1.7}, "mean_basin_volumes_Å3": {"Ba": 25.3, "Si": 2.8, "O": 17.8}}, "ground_state": {"method": "r²SCAN", "program": "our DFT code", "energy_above_hull_meV_per_atom": 0, "magnetic_order": "none"}, "run_times": {"this_property": ["Our DFT code, r²SCAN single point with Bader charges (32 atoms, 108 k-points): 14 s on 16 vCPUs (AMD EPYC)."]}}